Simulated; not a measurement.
{"formula": "SrZnF4", "space_group": "I4_1/a", "property": "point defect", "of": {"defect": "interstitial F"}, "method": {"name": "HSE06 supercell at one k-point, with the atoms held where r²SCAN left them after a search in PBEsol, and corrected for its size", "program": "VASP 6.6.1, with our DFT code for the band gap and the permittivities, and pydefect 0.10.1 for the correction", "known_error": "This sort of defect wasn't checked systematically, but donors' levels deeper than 0.1 eV were 0.3 eV from measured ones on average, and anion vacancies' 0.5 eV; it binds localised holes less deeply than our study in r²SCAN, by up to 2 eV in the widest gaps."}, "notes": ["Charges from +3 to −1 were calculated, in a supercell of 60 atoms whose images lie 10.4 Å apart. There, at one mean-value k-point, away from Γ, VASP relaxed 16 defect structures with PBEsol, and then, with r²SCAN, the best at each charge that the defect held. A relaxation stops, often at its first step in the second functional, once it is predicted to gain under 4 meV more in the first or 8 meV in the second, and that gain is counted. One that runs out of steps may have up to 50 meV left. The size correction (after Kumagai and Oba) uses a static permittivity of 8.0 to 11.6 by axis.", "Each charge's spin was chosen at a k-point that splits degenerate levels, and in PBEsol unless another came close there, so a higher one may be the true one. Only its likeliest places were calculated, so a lower one may have been missed. Only the nearest neighbours are listed, so longer bonds may be left out.", "The remaining notes are on the crystal's structure and ground state.", "The gap of a halide in r²SCAN is typically 25 to 35% too narrow, by our tests."], "caution": "Some of these results are doubtful; see the notes after them.", "structure": {"origin_choice": 2, "cell": {"a": 5.445, "c": 11.635}, "sites": [["Sr", "4a", 0, 0.25, 0.125], ["Zn", "4b", 0, 0.25, 0.625], ["F", "16f", 0.1638, -0.0036, 0.7103]], "relaxed_in": "r²SCAN", "starting_structure": "a measured one from the Crystallography Open Database"}, "values": {"host_band_gap_eV": 7.6, "stable_charges": [0, -1], "further_charges_may_be_stable": true, "transition_levels": [{"charges": "0/-1", "above_valence_band_eV": 1.14, "below_conduction_band_eV": 6.47}]}, "ground_state": {"method": "r²SCAN", "program": "our DFT code", "energy_above_hull_meV_per_atom": 17, "magnetic_order": "none"}, "notes_on_the_results": {"notes": ["VASP then ran HSE06 on two of the defect's structures and on the perfect cell, with the atoms held. Those are the states that were stable in r²SCAN or might become so, and the hybrid hasn't tested any other charge. The valence-band top is the perfect cell's highest level, moved by r²SCAN's step from its k-point to the true top, and the gap of 7.6 eV is HSE06's by our DFT code.", "As the Fermi level rises through the gap, the defect's charge goes from 0 to −1. (0/−1) lies 1.14 eV above the valence-band top and 6.47 eV below the conduction-band bottom. No positive state was found to be stable in the gap (but no starting structure put a second hole into the first one's distortion).", "Counting from the valence-band top, the study from r²SCAN's energies, in the same gap, has (0/−1) at 2.84 eV. That study's energy at a charge of 0 isn't plain r²SCAN's, whose self-interaction tends to spread a carrier. The trapped hole's energy is taken from its orbital, as calculated in the same structure without that carrier.", "At a charge of −1, it has 2 Zn at 2.03 to 2.10 Å and 2 Sr at 2.64 to 2.92 Å, and 3 F atoms have moved 0.6 to 0.8 Å away from it. At a charge of 0, with one unpaired electron and 94% of the atoms' spin on one Zn and four F, it has 2 Zn at 1.85 to 2.18 Å and 1 Sr at 2.70 Å, and one F atom has moved 1.0 Å away from it.", "With self-interaction taken out, the study in r²SCAN traps a hole 2.84 eV from the valence-band top, at a charge of 0. Methods can differ by half an eV or more on such a carrier, even on one structure.", "HSE06 often makes so wide a gap too narrow, by a few tenths of an eV or, in the widest, by over 2 eV, so levels may lie further from one edge or both than is given, and one just inside the true gap may be missed.", "Another form of this crystal is 2 meV per atom lower, so this one may be unstable to a distortion that this supercell can't hold."]}, "run_times": {"this_property": ["Our DFT code, r²SCAN single point (12 atoms, 75 k-points): 8 s on 4 vCPUs (AMD EPYC).", "Our DFT code, HSE06 single point with band energies (12 atoms, 32 k-points, bands at 1 k-point): 25 s on 16 vCPUs (AMD EPYC).", "Our DFT code, r²SCAN single point with band energies (12 atoms, 128 k-points, bands at 4 k-points): 9 s on 4 vCPUs (AMD EPYC).", "Our DFT code, r²SCAN DFPT Γ-point phonons, permittivity and Born charges with their ground state (12 atoms, 75 k-points, further k-points of its own for the field's response): 16 s on 16 vCPUs (AMD EPYC).", "pydefect, finite-size charge corrections, 25 runs: 1 to 3 s each on 4 vCPUs, summing to 58 s.", "Its runs, timed or not, include those on the perfect crystal, and the semilocal search for the defect's structures."]}}